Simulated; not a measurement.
{"formula": "KMnCl3", "space_group": "Pnma", "property": "effective masses", "method": {"name": "r²SCAN+U without spin–orbit coupling or phonons, as the bare bands' conductivity masses, averaged over each edge's carriers at 300 K", "program": "The DFT code and BoltzTraP2 26.3.1"}, "notes": ["A carrier's mass is the harmonic mean over directions.", "The distance to the next band is the least at one k-point, among the states within 0.1 eV of the edge.", "The moments are held in their order, which a real crystal may have lost at 300 K. Another order, even of nearly the same energy, can halve or double a heavy mass.", "Values are capped at 50 mₑ. A heavier mass is only rough, and the interpolation's noise can make it far too light.", "These masses can depend strongly on the U, and with the same U two codes differed by a quarter in one of our tests. Real carriers in such a crystal may hop as small polarons, which are left out.", "Coordinates of k are in the reciprocal axes of the conventional cell.", "The remaining notes are on the crystal's structure and ground state.", "In our tests on five chlorides and bromides, the gap in r²SCAN with a U was up to 1.5 eV too narrow.", "r²SCAN+U can choose the wrong magnetic order, or give one to a crystal that really has none."], "caution": "Some of these results are doubtful; see the notes after them.", "values": {"electron_mass_mₑ": 2.1, "electron_masses_by_direction_mₑ": {"along b": 0.91, "along a": 3.1, "along c": "over 50"}, "electron_density_of_states_mass_mₑ": 2.8, "effective_density_of_conduction_states_at_300_K_per_cm3": 1.2e+20, "conduction_bottom_at": "Γ", "distance_to_the_next_conduction_band_of_its_spin_eV": 0.12, "hole_mass_mₑ": 11, "hole_masses_by_direction_mₑ": {"along b": 7.3, "along a": 8.5, "along c": "over 50"}, "hole_density_of_states_mass_mₑ": 8.3, "effective_density_of_valence_states_at_300_K_per_cm3": 6e+20, "valence_top_at": "zone-boundary point k = (0.5, 0, 0)", "distance_to_the_next_valence_band_of_its_spin_eV": 0.0}, "structure": {"cell": {"a": 8.819, "b": 3.879, "c": 14.41}, "sites": [["K", "4c", 0.0654, 0.25, 0.1768], ["Mn", "4c", 0.3332, 0.25, 0.9457], ["Cl", "4c", 0.2173, 0.25, 0.7925], ["Cl", "4c", 0.328, 0.25, 0.5079], ["Cl", "4c", 0.4802, 0.25, 0.1002]], "relaxed_in": "r²SCAN+U (U = 1.7 eV on Mn)", "starting_structure": "a calculated one from the Materials Project"}, "ground_state": {"method": "r²SCAN+U", "program": "dft", "energy_above_hull_meV_per_atom": 0, "magnetic_order": "antiferromagnetic", "kind_of_order_is_decided_in_this_method": false}, "notes_on_the_results": {"notes": ["Electrons, whose edge lies at Γ: 0.91 mₑ along b, 3.14 along a and over 100000 along c, with a harmonic mean of 2.11. Their density-of-states mass, with all bands and valleys, is 2.79 mₑ. At the edge's own wavevector, the next band of its spin lies 0.29 eV higher. Among the states within 0.1 eV of the edge, that vertical distance falls to about 0.12 eV.", "Holes, whose edge lies at the zone-boundary point k = (0.5, 0, 0): 7.30 mₑ along b, 8.50 along a and 70 along c, with a harmonic mean of 11.2. Their density-of-states mass, with all bands and valleys, is 8.35 mₑ. At the edge's own wavevector, the next band of its spin lies 0.15 eV lower. Among the states within 0.1 eV of the edge, that vertical distance falls to zero.", "The remaining notes are on the crystal's structure and ground state.", "The magnetic order is undecided, since the lowest states are too close to rank with confidence.", "The gap depends on the order: in r²SCAN+U and on the same k-points, another state, with a net moment of 5.0 μB per formula unit, has a gap that is 0.06 eV narrower."], "on_the_method": {"known_error": "We have no test on magnets or on bands as narrow as its holes', whose masses depend strongly on the functional and the U, and whose real carriers often hop as small polarons."}}, "run_times": {"this_property": ["r²SCAN+U single point with band energies, 6 runs (20 atoms, 84 k-points, spin-polarised): from 16 s (bands at 1 k-point) to 80 s (bands at 320 k-points) on 16 vCPUs (AMD EPYC), summing to 5.0 min.", "BoltzTraP2, band interpolation and Boltzmann transport (20 atoms, 12 bands, 525 irreducible k-points): 5 s on 4 vCPUs (AMD EPYC).", "Together these used 81 vCPU-minutes."]}}